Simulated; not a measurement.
{"formula": "SrMnNb2N4", "space_group": "Cmcm", "property": "plasma frequency and Fermi velocity", "method": {"name": "r²SCAN", "program": "The DFT code and BoltzTraP2 26.3.1", "known_error": "In our tests on 28 metals, its plasma frequencies missed the measured ones by 13% in the median and were mostly too high, most of all in the magnets Fe and FeSn, at 1.7 and 2.6 times the measured."}, "notes": ["BoltzTraP2 interpolated the bands from 8658 irreducible k-points. The sums over the Fermi surface are at 300 K, without spin–orbit coupling. The plasma frequency is Drude's, unscreened. All electrons are taken to have one mean free path λ, which isn't calculated. Correlations that make electrons heavier are left out.", "These are the figures of the magnetic order that is given, and can change much with that order.", "The remaining notes are on the crystal's structure and ground state.", "r²SCAN can give a metal moments that are too large, or that the real one lacks, and can choose the wrong order."], "caution": "Some of these results are doubtful; see the notes after them.", "values": {"plasma_frequency_eV": 1.09, "rms_fermi_velocity_1e5_m_per_s": 2.6, "resistivity_times_mean_free_path_1e-16_ohm_m2": 126, "lowest_plasma_frequency_eV": 0.44, "highest_plasma_frequency_eV": 1.73, "resistivity_times_mean_free_path_along_best_axis_1e-16_ohm_m2": 55.8, "resistivity_times_mean_free_path_along_worst_axis_1e-16_ohm_m2": 491}, "structure": {"cell": {"a": 3.204, "b": 10.977, "c": 10.956}, "sites": [["Sr", "4c", 0, 0.0993, 0.25], ["Mn", "4c", 0, 0.8305, 0.25], ["Nb", "8f", 0, 0.3698, 0.0458], ["N", "4a", 0, 0, 0], ["N", "4c", 0, 0.4262, 0.25], ["N", "8f", 0, 0.2698, 0.6077]], "relaxed_in": "r²SCAN", "starting_structure": "a calculated one from the Alexandria database"}, "ground_state": {"method": "r²SCAN", "program": "dft", "energy_above_hull_meV_per_atom": 83, "magnetic_order": "antiferromagnetic"}, "notes_on_the_results": {"notes": ["The plasma frequency is 1.73 eV along a, 0.62 along c and 0.44 along b, with a root mean square of 1.09. On their own k-mesh, these sums have 0.081 states per eV and atom at the Fermi level.", "The resistivity times λ is 55.8 × 10⁻¹⁶ Ω m² along a, 262 along c and 491 along b, with a harmonic mean of 126.", "In this method it has few carriers, whose number rests on a slight overlap of the bands, so these figures are only rough.", "The remaining notes are on the crystal's structure and ground state.", "In its magnetic order, a distortion strains the crystal by up to 0.4% and shifts atoms by up to 0.08 Å, which is averaged out in the structure that is given.", "The ground state's bands, in r²SCAN, touch or overlap only slightly, and that functional can close a real gap."]}, "run_times": {"this_property": ["r²SCAN single point with band energies, 36 runs (32 atoms, 240 k-points, spin-polarised): from 67 s (bands at 393 k-points) to 5.7 min (bands at 481 k-points) on 16 vCPUs, summing to 1.9 h.", "BoltzTraP2, band interpolation and Boltzmann transport, 4 runs (32 atoms, 20 bands): from 3 s (72 irreducible k-points) to 7 s (1,179 irreducible k-points) on 4 vCPUs (Intel Xeon), summing to 17 s.", "BoltzTraP2, band interpolation and Boltzmann transport, 2 runs (32 atoms, 20 bands): 25 s (3,195 irreducible k-points) and 3.5 min (8,658 irreducible k-points) on 32 vCPUs.", "Together these used 32 vCPU-hours."]}}